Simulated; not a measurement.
{"formula": "CaTaO2N", "space_group": "Pmc2_1", "property": "an insulator's quasiparticle gap, with spin–orbit coupling", "method": {"name": "G₀W₀ with spin–orbit coupling, starting from the crystal as relaxed in r²SCAN", "program": "dft", "run_in": "G₀W₀ with spin–orbit coupling", "as_run": ["G₀W₀ from r²SCAN, by the DFT code, on the structure that r²SCAN relaxed in the DFT code, with the screening's full dependence on frequency and without phonons. Each band edge is then moved as spin–orbit coupling moves it in r²SCAN."], "by_quantity": ["band gap, least direct gap: G₀W₀ from r²SCAN, plus r²SCAN's shift by spin–orbit coupling"], "in_general": "One step of many-body perturbation theory corrects the band edges, usually r²SCAN's. With elements beyond Ni, each then moves as spin–orbit coupling moves it in r²SCAN. Excitons and phonons are left out. On 23 heavy-atom crystals it missed measured gaps by 0.2 eV on average and 0.9 at worst, mostly too wide. Beyond those, CsF's was 0.8 too narrow. Copper's filled d levels make gaps about 1 eV too narrow, probably partly because our basis is incomplete. The DFT code calculates the quasiparticle levels, and r²SCAN's with and without the coupling. Our own scripts extrapolate the first in plane waves and k-points, interpolate them onto the crystal's denser bands, and add the coupling's effect.", "caveats": ["No parameter was fitted to measurement, but r²SCAN is G₀W₀'s usual start here because it came nearest to measured gaps in tests, which may have included this crystal.", "The real crystal has O and N mixed. This is an ordered model of it."]}, "notes": ["G₀W₀ from r²SCAN, by the DFT code, on the structure that r²SCAN relaxed in the DFT code, with the screening's full dependence on frequency and without phonons. Each band edge is then moved as spin–orbit coupling moves it in r²SCAN."], "structure": {"cell": {"a": 7.788, "b": 5.559, "c": 5.667}, "sites": [["Ca", "2a", 0, 0.2352, 0], ["Ca", "2b", 0.5, 0.2565, 0.0825], ["Ta", "4c", 0.2543, 0.2645, 0.5469], ["O", "2a", 0, 0.329, 0.5475], ["O", "2b", 0.5, 0.1531, 0.5026], ["O", "4c", 0.2034, 0.0378, 0.2348], ["N", "4c", 0.2953, 0.4643, 0.8154]], "relaxed_in": "r²SCAN", "starting_structure": "a calculated one from the Materials Project"}, "values": {"band_gap_by_G₀W₀_plus_r²SCAN's_shift_by_spin–orbit_coupling_in_eV": 2.87, "least_direct_gap_by_G₀W₀_plus_r²SCAN's_shift_by_spin–orbit_coupling_in_eV": 2.93, "excess_of_the_least_direct_gap_over_the_band_gap_by_G₀W₀_plus_r²SCAN's_shift_by_spin–orbit_coupling_in_eV": 0.06}, "notes_on_the_results": {"notes": ["Band gap in G₀W₀, with spin–orbit coupling: 2.87 eV, indirect, from the zone-boundary point k = (0.5, 0, 0) to Γ. The least direct gap is 2.93 eV, at Γ. Here k is in the reciprocal axes of the conventional cell. Without the coupling the band gap is 2.92 eV. The steps and the error that follow are of that gap.", "In r²SCAN, G₀W₀'s two edge states lie 2.01 eV apart. With bare exact exchange in place of r²SCAN's exchange and correlation they would lie 9.6 eV apart, so screening takes back 6.7 eV. The quasiparticles' weights Z are 0.76 at the top and 0.80 at the bottom.", "Convergence: 32 k-points, with the screening and the empty bands cut off at 100 eV, give an unconverged 2.72 eV. Extrapolating the mesh, from 8 and 32 points, changes that by 0.00 eV. Extrapolating the basis, by runs with harder PAW files and cutoffs of up to 260 eV on a coarser mesh, and by a remainder that is fitted to higher cutoffs in small cells, changes it by +0.19 eV. The numerical error is about ±0.06 eV, mostly from the basis."], "on_the_method": {"caveats": ["The numerical error is about ±0.06 eV, mostly from the basis."], "uncertainty_of_the_calculation": {"band gap": "0.06 eV"}}}, "run_times": {"this_calculation": ["G₀W₀@r²SCAN quasiparticle energies with their ground state, 4 runs (20 atoms): from 12 s (2 k-points, 637 bands, 100 eV screening cutoff) to 37 s (8 k-points, 637 bands, 100 eV screening cutoff) on 4 vCPUs (AMD EPYC), summing to 1.8 min.", "G₀W₀@r²SCAN quasiparticle energies with their ground state, 2 runs (20 atoms): 59 s (32 k-points, 637 bands, 100 eV screening cutoff) and 62 s (2 k-points, 2,444 bands, 260 eV screening cutoff) on 16 vCPUs.", "r²SCAN single point with band energies, 2 runs (20 atoms, 36 k-points): 10 s (bands at 2 k-points) and 11 s (bands at 5 k-points) on 4 vCPUs (AMD EPYC).", "r²SCAN+SOC single point with band energies (20 atoms, 36 k-points, with a search for the band edges over many further k-points): 21 s on 16 vCPUs (AMD EPYC).", "Together these used 46 vCPU-minutes."]}}